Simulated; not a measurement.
{"formula": "Cu3InO6", "space_group": "Cmmm", "property": "band gap and magnetic moments under pressure", "method": {"name": "r²SCAN, from cells of slightly less and more volume with the shape and atoms relaxed, at 0 K", "program": "dft", "known_error": "In our tests of r²SCAN on nine mostly stiff crystals without moments, the gap's dE/d ln V was on average 1.0 eV from the measured one and its dE/dP 7 meV per GPa, though a soft crystal's error per GPa can be many times that, and those tests say nothing of a magnet's slopes."}, "notes": ["The remaining notes are on the crystal's structure and ground state.", "r²SCAN can choose the wrong magnetic order, or give one to a crystal that really has none."], "caution": "Some of these results are doubtful; see the notes after them.", "structure": {"cell": {"a": 6.859, "b": 9.628, "c": 3.141}, "sites": [["Cu", "2a", 0, 0, 0], ["Cu", "4f", 0.25, 0.25, 0.5], ["In", "2b", 0.5, 0, 0], ["O", "4j", 0, 0.3475, 0.5], ["O", "8p", 0.1938, 0.1276, 0]], "relaxed_in": "r²SCAN", "starting_structure": "a calculated one from the Alexandria database"}, "values": {"gap_slope_with_pressure_meV_per_GPa": -2.4, "gap_slope_with_log_volume_eV": 0.46, "least_direct_gap_slope_with_log_volume_eV": 0.46, "log_moment_slope_with_log_volume": 0.02, "hydrostatic_bulk_modulus_GPa": 188}, "ground_state": {"method": "r²SCAN", "program": "dft", "energy_above_hull_meV_per_atom": 40, "band_gap_eV": 0.46, "magnetic_order": "antiferromagnetic"}, "notes_on_the_results": {"notes": ["With 2% less and more volume (steps of 0.02 in ln V), and the shape and atoms relaxed, in the same magnetic order, the pressure changes by +3.93 and −3.58 GPa, which is a bulk modulus of 188 GPa. Each 1% of volume changes a by 0.29%, b by 0.24% and c by 0.47%.", "The r²SCAN gap changes by −10 meV when squeezed and by +9 meV when stretched, so dE/d ln V is 0.46 eV and dE/dP is −2.4 meV per GPa.", "The least direct gap changes by −12 meV when squeezed and by +7 meV when stretched, so its dE/d ln V is 0.46 eV and its dE/dP is −2.4 meV per GPa. The two sides differ, so that slope is rough.", "The integral of the spin density's size, which is 0.32 μB per atom, changes by −0.05% when squeezed and by +0.04% when stretched, so d ln m/d ln V is 0.02.", "A slope of under 1 eV in the volume is within the method's error, so even its sign is unsure.", "The remaining notes are on the crystal's structure and ground state.", "Without a U, the gap in r²SCAN of a compound with moments on an open d shell can be several times too narrow."]}, "run_times": {"this_property": ["r²SCAN relaxation in a fixed cell, 6 runs (20 atoms, 192 k-points, spin-polarised): from 17 s (1 step) to 27 s (4 steps) on 16 vCPUs (AMD EPYC), summing to 2.3 min.", "r²SCAN single point with band energies, 3 runs (20 atoms, 192 k-points, spin-polarised): from 18 s (bands at 57 k-points) to 19 s (bands at 45 k-points) on 16 vCPUs (AMD EPYC), summing to 56 s.", "Together these used 51 vCPU-minutes."]}}